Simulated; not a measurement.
{"material": "amorphous Ta₂O₅ on GaN", "family": "amorphous insulators on GaN and silicon carbide", "design": {"channel": "GaN", "host": "Ta", "guest": null, "share": 0.2, "nitrogen": 0}, "what": "one cell of amorphous Ta₂O₅", "formula": "Ta28O70", "method": "Quenched from the melt with the learned potential PET-MAD, which also gave the vibrations, and relaxed with its cell in r²SCAN (our DFT code). The gap with vibrations is from one snapshot, so its difference from the gap at rest is noisy. A gap is at Γ. It passes over one filled level for every 20 anions, and up to as many empty ones that are spread over fewer than ten atoms. The optical permittivity is from r²SCAN in VASP.", "check_against_measurements": {"summary": "Barriers for holes were compared with 18 photoemission values from three groups, mostly of simple oxides on GaN. A change of insulator within one group's values was 0.63 eV off, against 1.03 eV for predicting no change, but among the metal oxides alone it was hardly better than predicting no change. Barriers for electrons failed the same check (1.6 eV off, no better than no change), and oxynitrides, the interface's own dipole and the other properties are unchecked.", "properties": {"barrier for holes": {"bar": "missed, with an error in a change of 0.63 eV, where 0.5 was allowed and predicting no change gives 1.03", "least_change_taken_as_resolved": "0.65 eV"}}, "failed": {"barrier for electrons": "an error in a change of 1.63 eV, against a bar of 0.50 and 1.60 for predicting no change"}}, "caveats": ["The hybrid's gaps of these glasses can miss those of real films by about 2 eV either way. Silica's is 9.9 eV against a measured 8.9 (Afanas'ev and Stesmans, 2000), and MgO's barriers on GaN are 2.3 eV for holes and 0.1 for electrons, against a measured 1.2 and 2.8 (Supardan and colleagues, 2019)."], "caution": "Some of these results are doubtful; see the notes after them.", "quench_ps": 13.8, "partly_crystallised": false, "density_g_cm3": 6.786, "optical_permittivity_zz": 3.899, "gap_ev": {"r2scan": 4.132, "hse06": 5.199, "dielectric_dependent_pbe0": 6.027, "dielectric_dependent_pbe0_with_vibrations": 5.788}, "cations": {"Ta": {"anions_around": 5.429, "median_bond_angstrom": 1.94}}, "largest_force_left_ev_angstrom": 0.049, "structure_from_learned_potential": {"lattice_angstrom": [[11.469, 0.0, 0.0], [0.0, 11.469, 0.0], [0.0, 0.0, 11.469]], "sites_fractional": [["Ta", 0.6365, 0.093, 0.4898], ["O", 0.927, 0.7567, 0.9072], ["O", 0.8952, 0.9089, 0.6946], ["O", 0.2524, 0.4626, 0.3097], ["Ta", 0.9928, 0.6726, 0.0301], ["Ta", 0.3986, 0.4728, 0.8204], ["O", 0.0803, 0.9914, 0.2492], ["Ta", 0.8398, 0.2369, 0.3105], ["O", 0.1121, 0.8239, 0.4389], ["O", 0.5986, 0.0578, 0.9571], ["O", 0.7907, 0.4354, 0.9381], ["Ta", 0.7583, 0.7746, 0.9426], ["O", 0.2606, 0.5424, 0.7326], ["O", 0.6933, 0.177, 0.3444], ["O", 0.4362, 0.369, 0.7078], ["Ta", 0.4364, 0.7793, 0.9638], ["Ta", 0.6202, 0.0112, 0.7968], ["O", 0.3076, 0.3823, 0.9184], ["Ta", 0.4412, 0.0959, 0.9956], ["O", 0.385, 0.6456, 0.8667], ["O", 0.0807, 0.2734, 0.9622], ["O", 0.5669, 0.2373, 0.5362], ["O", 0.9703, 0.1592, 0.3688], ["O", 0.8715, 0.8774, 0.2827], ["O", 0.8847, 0.3519, 0.2029], ["Ta", 0.2125, 0.6872, 0.7971], ["O", 0.0298, 0.0095, 0.5676], ["O", 0.8134, 0.8966, 0.0494], ["Ta", 0.0053, 0.8477, 0.5862], ["Ta", 0.6123, 0.5966, 0.3277], ["Ta", 0.7175, 0.4945, 0.8014], ["O", 0.2047, 0.028, 0.8069], ["O", 0.7573, 0.0966, 0.7678], ["O", 0.4928, 0.0471, 0.3976], ["Ta", 0.759, 0.806, 0.3851], ["Ta", 0.1467, 0.8307, 0.283], ["O", 0.3343, 0.9809, 0.5955], ["Ta", 0.9294, 0.3837, 0.5806], ["O", 0.6878, 0.3371, 0.1101], ["O", 0.8896, 0.7778, 0.4969], ["Ta", 0.2103, 0.3229, 0.0432], ["O", 0.2465, 0.0778, 0.4023], ["O", 0.7102, 0.879, 0.8262], ["O", 0.2736, 0.1604, 0.9903], ["O", 0.8639, 0.4632, 0.7059], ["O", 0.3719, 0.6908, 0.0882], ["Ta", 0.8136, 0.4673, 0.1006], ["O", 0.321, 0.7722, 0.674], ["O", 0.4051, 0.9376, 0.0271], ["O", 0.1798, 0.2363, 0.1891], ["O", 0.034, 0.7907, 0.1409], ["O", 0.5835, 0.4521, 0.4136], ["Ta", 0.8997, 0.0766, 0.6708], ["O", 0.2722, 0.8287, 0.8753], ["Ta", 0.2188, 0.4328, 0.4614], ["Ta", 0.3654, 0.9626, 0.4318], ["O", 0.4816, 0.5747, 0.595], ["O", 0.1241, 0.6414, 0.9295], ["O", 0.4979, 0.2665, 0.9548], ["O", 0.4711, 0.1643, 0.1503], ["O", 0.8155, 0.6457, 0.0557], ["O", 0.6805, 0.9294, 0.4417], ["O", 0.4379, 0.4387, 0.1423], ["O", 0.4324, 0.0741, 0.8149], ["O", 0.296, 0.8911, 0.2905], ["Ta", 0.1084, 0.1057, 0.9167], ["O", 0.4853, 0.8682, 0.8123], ["Ta", 0.1303, 0.1562, 0.324], ["Ta", 0.3731, 0.6807, 0.5489], ["O", 0.0681, 0.4597, 0.5477], ["Ta", 0.5282, 0.3941, 0.5593], ["O", 0.2459, 0.6028, 0.4917], ["Ta", 0.5309, 0.3118, 0.1029], ["O", 0.4283, 0.8063, 0.4605], ["O", 0.8612, 0.1095, 0.1819], ["O", 0.1479, 0.2856, 0.4223], ["Ta", 0.3407, 0.9442, 0.7561], ["O", 0.9772, 0.5162, 0.0862], ["O", 0.9873, 0.1107, 0.8135], ["O", 0.5605, 0.4899, 0.866], ["O", 0.7362, 0.6511, 0.8189], ["O", 0.447, 0.6134, 0.3051], ["O", 0.2146, 0.4767, 0.0964], ["O", 0.7931, 0.1057, 0.5442], ["O", 0.6968, 0.6587, 0.4546], ["O", 0.9626, 0.2388, 0.6346], ["O", 0.2022, 0.678, 0.2476], ["Ta", 0.3216, 0.5709, 0.1962], ["O", 0.5816, 0.0234, 0.6339], ["O", 0.5947, 0.7553, 0.9944], ["Ta", 0.923, 0.9661, 0.1511], ["O", 0.0428, 0.0105, 0.0261], ["O", 0.654, 0.4283, 0.6598], ["O", 0.095, 0.752, 0.6941], ["O", 0.7117, 0.5277, 0.2184], ["O", 0.8464, 0.3507, 0.4415], ["O", 0.3606, 0.3797, 0.5082], ["O", 0.6599, 0.7507, 0.2639]]}, "structure_after_r2scan": {"lattice_angstrom": [[11.431, -0.172, 0.095], [-0.172, 11.413, 0.103], [0.095, 0.103, 11.607]], "sites_fractional": [["Ta", 0.6423, 0.0899, 0.493], ["O", 0.9271, 0.7629, 0.9092], ["O", 0.8909, 0.9128, 0.6934], ["O", 0.2441, 0.4562, 0.3075], ["Ta", 0.9911, 0.6758, 0.0302], ["Ta", 0.4026, 0.4813, 0.8005], ["O", 0.0872, 0.9879, 0.2475], ["Ta", 0.8459, 0.233, 0.3106], ["O", 0.1169, 0.8286, 0.4427], ["O", 0.601, 0.0595, 0.9565], ["O", 0.7847, 0.4369, 0.9385], ["Ta", 0.758, 0.7769, 0.9415], ["O", 0.2596, 0.5588, 0.7144], ["O", 0.6979, 0.1718, 0.3436], ["O", 0.4293, 0.3531, 0.7115], ["Ta", 0.4345, 0.7778, 0.9583], ["Ta", 0.6219, 0.0146, 0.8], ["O", 0.3069, 0.4016, 0.9107], ["Ta", 0.4393, 0.0902, 0.9941], ["O", 0.3781, 0.651, 0.8596], ["O", 0.0942, 0.2748, 0.9632], ["O", 0.5654, 0.2347, 0.5264], ["O", 0.9784, 0.1571, 0.3635], ["O", 0.8796, 0.8671, 0.2817], ["O", 0.8719, 0.3422, 0.191], ["Ta", 0.2069, 0.6935, 0.7971], ["O", 0.0333, 0.0174, 0.5693], ["O", 0.8142, 0.8942, 0.0517], ["Ta", 0.0049, 0.8535, 0.5895], ["Ta", 0.6169, 0.5978, 0.3268], ["Ta", 0.721, 0.4948, 0.8004], ["O", 0.2109, 0.0357, 0.8035], ["O", 0.7615, 0.102, 0.7683], ["O", 0.5023, 0.0312, 0.4012], ["Ta", 0.7633, 0.8064, 0.3902], ["Ta", 0.1483, 0.8296, 0.2867], ["O", 0.3389, 0.9856, 0.5926], ["Ta", 0.9247, 0.3904, 0.5756], ["O", 0.6608, 0.3697, 0.1194], ["O", 0.8931, 0.7799, 0.5004], ["Ta", 0.2225, 0.3364, 0.0445], ["O", 0.2603, 0.0709, 0.3899], ["O", 0.7103, 0.882, 0.828], ["O", 0.2801, 0.1593, 0.988], ["O", 0.8618, 0.4759, 0.6975], ["O", 0.3586, 0.6856, 0.0782], ["Ta", 0.8073, 0.4718, 0.1019], ["O", 0.3119, 0.7837, 0.6746], ["O", 0.4026, 0.931, 0.0262], ["O", 0.1839, 0.2387, 0.189], ["O", 0.0397, 0.7892, 0.1387], ["O", 0.5723, 0.4685, 0.4309], ["Ta", 0.9045, 0.0819, 0.6727], ["O", 0.2678, 0.8336, 0.8737], ["Ta", 0.2191, 0.4272, 0.4599], ["Ta", 0.3684, 0.9513, 0.4335], ["O", 0.476, 0.5667, 0.6331], ["O", 0.1172, 0.6401, 0.9268], ["O", 0.4985, 0.2657, 0.9583], ["O", 0.4717, 0.1487, 0.1486], ["O", 0.8095, 0.6458, 0.0543], ["O", 0.693, 0.9303, 0.4513], ["O", 0.3864, 0.4008, 0.1315], ["O", 0.4391, 0.0766, 0.8158], ["O", 0.3024, 0.8797, 0.2918], ["Ta", 0.1151, 0.1127, 0.916], ["O", 0.4844, 0.8704, 0.8108], ["Ta", 0.1405, 0.1529, 0.3219], ["Ta", 0.368, 0.6701, 0.5728], ["O", 0.0676, 0.4617, 0.5384], ["Ta", 0.526, 0.3845, 0.5683], ["O", 0.2581, 0.5996, 0.4838], ["Ta", 0.514, 0.305, 0.1064], ["O", 0.4261, 0.7919, 0.4738], ["O", 0.8649, 0.1013, 0.1854], ["O", 0.1585, 0.273, 0.4302], ["Ta", 0.3412, 0.9506, 0.753], ["O", 0.9715, 0.5188, 0.0889], ["O", 0.9958, 0.1129, 0.8103], ["O", 0.5573, 0.4938, 0.8573], ["O", 0.7397, 0.6522, 0.8208], ["O", 0.458, 0.5914, 0.2676], ["O", 0.1935, 0.4852, 0.093], ["O", 0.7971, 0.1142, 0.5468], ["O", 0.6999, 0.659, 0.4567], ["O", 0.9602, 0.2502, 0.6377], ["O", 0.1983, 0.6733, 0.2522], ["Ta", 0.3095, 0.5699, 0.1923], ["O", 0.5848, 0.0266, 0.6377], ["O", 0.5909, 0.7508, 0.9915], ["Ta", 0.9277, 0.9628, 0.1496], ["O", 0.0447, 0.0148, 0.0248], ["O", 0.6537, 0.4136, 0.6667], ["O", 0.0884, 0.7577, 0.6986], ["O", 0.7362, 0.5342, 0.2403], ["O", 0.8517, 0.35, 0.4353], ["O", 0.3603, 0.3819, 0.5119], ["O", 0.6549, 0.7578, 0.2732]]}, "notes_on_the_results": {"known_limit": "Against 12 measured cases on GaN and SiC, ten of this method's conduction edges were within about 0.8 eV, as often high as low. MgO's was about 3 eV too low, and that of an oxide of Al and Ti 1.5 eV too high. So a change in the barrier for electrons between insulators was no better than predicting none. "}, "run_times": ["r²SCAN and HSE06 on the channel's crystal in our DFT code (4 atoms): 11 s on 16 vCPUs (Intel Xeon).", "melt, quench and vibrations of the glass with PET-MAD, 6 runs (98 atoms): 900 to 1,981 s each on 4 vCPUs (AMD EPYC, Intel Xeon).", "r²SCAN relaxation of the glass in our DFT code, 6 runs (98 atoms): 135 to 507 s each on 16 vCPUs (AMD EPYC, Intel Xeon).", "levels of the glass in our DFT code, once with HSE06 and twice with dielectric-dependent PBE0, 6 runs (98 atoms): 205 to 414 s each on 16 vCPUs (AMD EPYC).", "melt and quench of the insulator on the channel with PET-MAD, 10 runs (282 atoms): 647 to 1,406 s each on 16 vCPUs (AMD EPYC, Intel Xeon).", "r²SCAN relaxation of the stack in our DFT code, 10 runs (372 atoms): 353 to 814 s each on 16 vCPUs (AMD EPYC, Intel Xeon)."]}